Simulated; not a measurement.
{"formula": "C3H11N11O3", "space_group": "P-1", "property": "effective masses", "method": {"name": "r²SCAN+rVV10 without spin–orbit coupling or phonons, as the bare bands' conductivity masses, averaged over each edge's carriers at 300 K", "program": "The DFT code and BoltzTraP2 26.3.1"}, "notes": ["A carrier's mass is the harmonic mean over directions.", "The distance to the next band is the least at one k-point, among the states within 0.1 eV of the edge.", "A density-of-states mass gives the effective density of states at 300 K, and can lie under the conductivity mass where a band isn't parabolic.", "Values are capped at 50 mₑ. A heavier mass is only rough, and the interpolation's noise can make it far too light.", "Coordinates of k are in the reciprocal axes of the conventional cell.", "The remaining notes are on the crystal's structure and ground state.", "In a crystal of molecules, the gap in r²SCAN+rVV10 was typically 35 to 45% narrower than by G₀W₀ in our tests."], "structure": {"cell": {"a": 6.318, "b": 8.886, "c": 9.81, "alpha": 106.39, "beta": 99.76, "gamma": 102.27}, "sites": [["C", "2i", 0.0197, 0.1773, 0.1289], ["C", "2i", 0.2484, 0.4785, 0.6012], ["C", "2i", 0.3578, 0.1591, 0.665], ["H", "2i", 0.0469, 0.0683, 0.2854], ["H", "2i", -0.0166, 0.7414, 0.1381], ["H", "2i", 0.1313, 0.4421, 0.9865], ["H", "2i", 0.0955, 0.3784, 0.5614], ["H", "2i", 0.2743, 0.7865, 0.9537], ["H", "2i", 0.2851, 0.9125, 0.8422], ["H", "2i", 0.2675, 0.5431, 0.5231], ["H", "2i", 0.304, 0.2668, 0.0756], ["H", "2i", 0.256, 0.5637, 0.7077], ["H", "2i", 0.3996, 0.0353, 0.2248], ["H", "2i", 0.4204, 0.2069, 0.3484], ["O", "2i", 0.1443, 0.8322, 0.353], ["O", "2i", 0.2116, 0.8405, 0.5802], ["O", "2i", 0.4417, 0.4133, 0.6122], ["N", "2i", 0.033, 0.3281, 0.9672], ["N", "2i", 0.1225, 0.104, 0.2118], ["N", "2i", 0.1399, 0.2627, 0.0635], ["N", "2i", 0.1979, 0.8404, 0.8892], ["N", "2i", 0.2092, 0.911, 0.4868], ["N", "2i", 0.273, 0.0722, 0.5215], ["N", "2i", 0.3564, 0.1418, 0.2401], ["N", "2i", 0.3949, 0.1266, 0.7908], ["N", "2i", 0.4344, 0.324, 0.703], ["N", "2i", 0.4809, 0.6079, 0.1525], ["N", "2i", 0.4941, 0.2723, 0.8983]], "relaxed_in": "r²SCAN+rVV10", "starting_structure": "a measured one from the Crystallography Open Database"}, "values": {"electron_mass_mₑ": 19, "electron_masses_by_direction_mₑ": {"along a": 6.5, "along [01−1]": "over 50", "at 16° from [111]": "over 50"}, "electron_density_of_states_mass_mₑ": 13, "effective_density_of_conduction_states_at_300_K_per_cm3": 1.2e+21, "conduction_bottom_at": "zone-boundary point k = (0.5, 0, 0)", "distance_to_the_next_conduction_band_eV": 0.04, "hole_mass_mₑ": 3.8, "hole_masses_by_direction_mₑ": {"at 28° from [101]": 2.1, "at 10° from [1−1−1]": 4.8, "at 23° from [01−1]": 9.5}, "hole_density_of_states_mass_mₑ": 3.7, "effective_density_of_valence_states_at_300_K_per_cm3": 1.8e+20, "valence_top_at": "Γ", "distance_to_the_next_valence_band_eV": 0.03}, "ground_state": {"method": "r²SCAN+rVV10", "program": "dft", "energy_above_hull_meV_per_atom": 435, "magnetic_order": "none"}, "notes_on_the_results": {"notes": ["Electrons, whose edge lies at the zone-boundary point k = (0.5, 0, 0): 6.53 mₑ along a, 320 along [01−1] and 490 at 16° from [111], with a harmonic mean of 19.0. Their density-of-states mass, with all bands and valleys, is 13.4 mₑ. At the edge's own wavevector, the next band lies 0.09 eV higher. Among the states within 0.1 eV of the edge, that vertical distance falls to about 0.04 eV.", "The remaining notes are on the crystal's structure and ground state.", "Its volume ends 7% smaller than in the measured structure from which it began. The calculation leaves out thermal and zero-point expansion."], "on_the_method": {"known_error": "We have no test on crystals of molecules or on bands as narrow as its electrons' and holes', whose masses depend strongly on the functional, and whose real carriers often hop as small polarons."}}, "run_times": {"this_property": ["r²SCAN+rVV10 single point with band energies, 6 runs (56 atoms, 24 k-points): from 6 s (bands at 1 k-point) to 29 s (bands at 320 k-points) on 16 vCPUs, summing to 1.9 min.", "BoltzTraP2, band interpolation and Boltzmann transport (56 atoms, 6 bands, 339 irreducible k-points): 4 s on 4 vCPUs (AMD EPYC).", "Together these used 30 vCPU-minutes."]}}